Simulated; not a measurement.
{"material": "Ca₅Au₂ on O-terminated diamond(110)", "family": "contacts to diamond", "design": {"semiconductor": "diamond", "face": "(110)", "contact": "Ca5Au2", "termination": "O"}, "name": "Ca₅Au₂ on O-terminated diamond(110)", "semiconductor": "diamond", "semiconductor_face": "(110)", "contact": "Ca5Au2", "contact_structure": "relaxed from COD 1510371", "contact_space_group": "C2/c", "spin": "none, so any magnetic order is left out", "terminating_element": "O", "segregated_element": null, "method": "Periodic cells of alternating semiconductor and contact, each with two interfaces and its own orientation of the contact, which takes the strain. The learned potential PET-MAD chose each cell's endings and arrangement. Our DFT code then relaxed all but the semiconductor's middle in r²SCAN (PAW, 480 eV). A barrier joins r²SCAN's Fermi level to the bulk's HSE06 band edges through the electrostatic potential in that middle, with spin–orbit coupling in the valence edge. It and the interface energy are means of the cell's two interfaces. The interface energy is against the bulk semiconductor and the strained contact, whose strain energy is the learned potential's, at the chemical potentials given, which are in the middle of any range that is left free, and against the pure element for any added atoms. That with no reservoir has each cell at the potentials that favour it least, of those that the two crystals allow. A relaxation has settled once its forces are under 0.12 eV/Å and the next step promises under 0.03 eV, or once they are under 0.35 eV/Å and two steps have gained under 0.03 eV.", "check_against_measurements": {"summary": "This method failed its comparison with measurements on such contacts. Against published hole barriers of 38 contacts on bare or terminated diamond, it was 0.62 eV off (root mean square), and 0.31 eV too high on average. The difference between two contacts or terminations was 0.66 eV off, which ties with the 0.67 eV of predicting none. Compounds and interface energies are unchecked. That comparison came before terminated faces were made to keep their order, and a rerun of most of those cases was no better. The calculated gap is 5.30 eV, against a measured 5.47 (as quoted by Baumann and Nemanich, Journal of Applied Physics 83, 2072, 1998). So these values are this method's, and aren't known to be a real contact's.", "properties": {}}, "notes": ["with one cell, the barrier is that of the arrangement found, and another search could give a different one", "the interface energy includes the added atoms' binding, against their own gas or crystal, so it can be negative", "every interface is clean and at 0 K; the search lets the outer 3 to 4 Å of each crystal mix, which for a reactive metal can take up most or all of the contact, as that may be only 11 Å thick", "the search is short and can miss the lowest arrangement, and the barriers have no image lowering or band bending", "the k-mesh is shifted to leave out the zone's centre, so states at a band's very edge aren't sampled; a negative barrier means that the Fermi level lies in the band, and its size is rough", "VASP supplied the band edges' small steps from the k-mesh to the true extrema, and the spin–orbit shift", "each face has one terminating atom for each of its outer atoms, and the search favoured arrangements that keep that layer on it under the contact"], "electron_barrier_eV": 1.58, "hole_barrier_eV": 3.72, "hse06_band_gap_eV": 5.3, "interface_energy_J_per_m2": -2.01, "interface_energy_with_no_reservoir_J_per_m2": -1.77, "values_are": "means over the cells", "cells_without_a_result": 0, "barrier_standard_error_eV": 0.52, "barrier_standard_error_is": "from the 0.52 eV by which such a contact's cells usually scatter", "chemical_potentials_against_the_elements_eV": {"C": 0.0, "Ca": -0.4, "Au": -1.0}, "cells": [{"contact_face": "(100)", "contact_strains_percent": [3.2, -2.1], "area_angstrom2": 53.8, "formula": "C180Au8Ca24O24", "electron_barrier_eV": 1.58, "hole_barrier_eV": 3.72, "interface_energy_J_per_m2": -2.01, "k_mesh": [4, 4, 1], "largest_force_eV_per_angstrom": 0.177, "relaxation_settled": true, "thickest_mixed_layer_angstrom": 0.0, "contact_atoms": 32, "contact_atoms_over_3.6_angstrom_from_the_semiconductors": 24, "structure_from_the_learned_potential": {"lattice_angstrom": [[0.0, 7.121, 0.0], [-7.553, 0.0, 0.0], [3.232, 0.029, 40.084]], "species": ["Ca", "Ca", "Au", "Au", "Ca", "Ca", "Ca", "Ca", "O", "O", "O", "O", "O", "O", "O", "O", "O", "O", "O", "O", "C", "C", "C", "C", "C", "C", "C", "C", "C", "C", "C", "C", "C", "C", "C", "C", "C", "C", "C", "C", "C", "C", "C", "C", "C", "C", "C", "C", "C", "C", "C", "C", "C", "C", "C", "C", "C", "C", "C", "C", "C", "C", "C", "C", "C", "C", "C", "C", "C", "C", "C", "C", "C", "C", "C", "C", "C", "C", "C", "C", "C", "C", "C", "C", "C", "C", "C", "C", "C", "C", "C", "C", "C", "C", "C", "C", "C", "C", "C", "C", "C", "C", "C", "C", "C", "C", "C", "C", "C", "C", "C", "C", "C", "C", "C", "C", "C", "C", "C", "C", "C", "C", "C", "C", "C", "C", "C", "C", "C", "C", "C", "C", "C", "C", "C", "C", "C", "C", "C", "C", "C", "C", "C", "C", "C", "C", "C", "C", "C", "C", "C", "C", "C", "C", "C", "C", "C", "C", "C", "C", "C", "C", "C", "C", "C", "C", "C", "C", "C", "C", "C", "C", "C", "C", "C", "C", "C", "C", "C", "C", "C", "C", "C", "C", "C", "C", "C", "C", "C", "C", "C", "C", "C", "C", "C", "C", "C", "C", "C", "C", "O", "O", "O", "O", "O", "O", "O", "O", "O", "O", "O", "O", "Ca", "Ca", "Ca", "Ca", "Au", "Au", "Ca", "Ca", "Ca", "Ca", "Ca", "Ca", "Au", "Au", "Ca", "Ca", "Ca", "Ca", "Au", "Au", "Ca", "Ca", "Ca", "Ca"], "cartesian_positions_angstrom": [[-2.311, 6.523, -14.123], [-6.075, 5.035, -14.121], [-1.221, 3.813, -13.402], [-5.01, 0.626, -13.381], [-7.51, 1.768, -11.082], [-3.733, 2.673, -11.08], [-3.84, 6.259, -10.99], [-0.063, 5.307, -10.988], [-3.776, 4.487, -9.714], [0.001, 7.08, -9.711], [-3.775, 0.94, -9.694], [-7.547, 3.502, -9.697], [-5.187, 2.756, -9.295], [-1.414, 1.69, -9.295], [-6.128, 1.691, -9.287], [-2.35, 2.758, -9.288], [-2.369, 6.315, -9.275], [-6.144, 5.255, -9.27], [-5.204, 6.315, -9.259], [-1.432, 5.254, -9.258], [-3.778, 4.286, -8.327], [0.001, 0.16, -8.326], [-3.777, 0.733, -8.31], [0.003, 3.712, -8.315], [-1.306, 0.919, -8.1], [-5.081, 3.525, -8.098], [-2.473, 3.526, -8.094], [-2.474, 7.088, -8.085], [-6.248, 0.92, -8.095], [-6.249, 4.48, -8.082], [-5.081, 7.089, -8.076], [-1.304, 4.476, -8.078], [-0.006, 2.679, -6.972], [-3.776, 5.331, -6.978], [-3.777, 1.773, -6.978], [-7.554, 6.24, -6.968], [-6.3, 1.799, -6.899], [-5.038, 2.651, -6.895], [-2.519, 6.213, -6.884], [-1.262, 1.794, -6.899], [-5.033, 6.213, -6.88], [-6.294, 5.361, -6.888], [-2.52, 2.653, -6.894], [-1.26, 5.357, -6.885], [-7.557, 0.015, -5.681], [-3.776, 4.444, -5.684], [-3.778, 0.886, -5.684], [0.004, 3.571, -5.682], [-6.304, 0.895, -5.652], [-5.031, 3.564, -5.654], [-6.299, 4.457, -5.645], [-1.248, 4.452, -5.644], [-2.525, 0.006, -5.648], [-1.256, 0.896, -5.648], [-2.52, 3.566, -5.655], [-5.032, 7.129, -5.647], [-3.778, 1.783, -4.411], [-3.778, 5.344, -4.412], [-7.555, 6.23, -4.413], [0.001, 2.67, -4.412], [-6.296, 1.78, -4.399], [-1.26, 1.786, -4.397], [-5.035, 2.673, -4.404], [-6.294, 5.346, -4.394], [-1.26, 5.343, -4.398], [-2.523, 2.677, -4.405], [-2.522, 6.234, -4.401], [-5.032, 6.236, -4.401], [0.0, 0.0, -3.147], [-1.259, 4.451, -3.147], [0.0, 3.561, -3.147], [-1.259, 0.89, -3.147], [-5.036, 0.0, -3.147], [-6.294, 4.451, -3.147], [-5.036, 3.561, -3.147], [-6.294, 0.89, -3.147], [-2.518, 0.0, -3.147], [-3.777, 4.451, -3.147], [-2.518, 3.561, -3.147], [-3.777, 0.89, -3.147], [-6.294, 1.78, -1.888], [0.0, 6.231, -1.888], [-6.294, 5.341, -1.888], [0.0, 2.67, -1.888], [-3.777, 1.78, -1.888], [-5.036, 6.231, -1.888], [-3.777, 5.341, -1.888], [-5.036, 2.67, -1.888], [-1.259, 1.78, -1.888], [-2.518, 6.231, -1.888], [-1.259, 5.341, -1.888], [-2.518, 2.67, -1.888], [-5.036, 3.561, -0.629], [-6.294, 0.89, -0.629], [-5.036, 0.0, -0.629], [-6.294, 4.451, -0.629], [-2.518, 3.561, -0.629], [-3.777, 0.89, -0.629], [-2.518, 0.0, -0.629], [-3.777, 4.451, -0.629], [0.0, 3.561, -0.629], [-1.259, 0.89, -0.629], [0.0, 0.0, -0.629], [-1.259, 4.451, -0.629], [-3.777, 5.341, 0.629], [-5.036, 2.67, 0.629], [-3.777, 1.78, 0.629], [-5.036, 6.231, 0.629], [-1.259, 5.341, 0.629], [-2.518, 2.67, 0.629], [-1.259, 1.78, 0.629], [-2.518, 6.231, 0.629], [-6.294, 5.341, 0.629], [-7.553, 2.67, 0.629], [-6.294, 1.78, 0.629], [-7.553, 6.231, 0.629], [-2.518, 0.0, 1.888], [-3.777, 4.451, 1.888], [-2.518, 3.561, 1.888], [-3.777, 0.89, 1.888], [0.0, 0.0, 1.888], [-1.259, 4.451, 1.888], [0.0, 3.561, 1.888], [-1.259, 0.89, 1.888], [-5.036, 0.0, 1.888], [-6.294, 4.451, 1.888], [-5.036, 3.561, 1.888], [-6.294, 0.89, 1.888], [-1.259, 1.78, 3.147], [-2.518, 6.231, 3.147], [-1.259, 5.341, 3.147], [-2.518, 2.67, 3.147], [-6.294, 1.78, 3.147], [-7.553, 6.231, 3.147], [-6.294, 5.341, 3.147], [-7.553, 2.67, 3.147], [-3.777, 1.78, 3.147], [-5.036, 6.231, 3.147], [-3.777, 5.341, 3.147], [-5.036, 2.67, 3.147], [-3.777, 0.886, 4.397], [-3.779, 4.451, 4.404], [-5.036, 3.555, 4.405], [-1.254, 0.897, 4.408], [-6.292, 4.447, 4.404], [-1.259, 4.45, 4.4], [0.002, 3.558, 4.406], [-7.554, -0.005, 4.405], [-2.519, 3.563, 4.407], [-2.512, 0.005, 4.406], [-5.04, -0.002, 4.402], [-6.299, 0.89, 4.409], [-3.777, 5.34, 5.66], [-3.777, 1.773, 5.653], [-1.257, 1.784, 5.663], [-5.034, 2.668, 5.661], [-7.546, 2.667, 5.66], [-1.263, 5.342, 5.656], [0.001, 6.225, 5.66], [-5.039, 6.226, 5.655], [-6.295, 5.338, 5.672], [-6.29, 1.779, 5.677], [-2.52, 6.227, 5.667], [-2.52, 2.663, 5.668], [-5.043, 3.564, 6.906], [-1.266, 0.89, 6.906], [0.002, -0.003, 6.908], [-7.552, 3.553, 6.911], [-1.258, 4.458, 6.91], [-5.037, -0.004, 6.907], [-3.766, 4.446, 6.909], [-3.768, 0.889, 6.909], [-2.517, 0.006, 6.938], [-2.506, 3.572, 6.936], [-6.301, 4.438, 6.943], [-6.295, 0.873, 6.947], [-1.262, 1.804, 8.14], [-3.772, 1.798, 8.148], [-5.029, 2.656, 8.146], [-7.553, 2.65, 8.153], [0.001, 6.208, 8.149], [-5.036, 6.209, 8.154], [-1.265, 5.366, 8.153], [-3.777, 5.359, 8.148], [-2.524, 6.241, 8.23], [-6.294, 5.329, 8.234], [-2.519, 2.685, 8.228], [-6.289, 1.778, 8.229], [-1.211, 0.922, 9.333], [-0.051, 3.535, 9.345], [-4.987, 3.537, 9.339], [-0.049, 7.085, 9.346], [-1.217, 4.488, 9.351], [-3.822, 0.914, 9.341], [-3.82, 4.486, 9.348], [-4.993, 7.088, 9.352], [-2.516, 0.153, 9.572], [-6.298, 4.293, 9.573], [-2.516, 3.725, 9.585], [-6.298, 0.724, 9.581], [-1.097, 1.694, 10.519], [-0.155, 2.75, 10.528], [-4.871, 2.752, 10.518], [-3.933, 1.693, 10.526], [-0.17, 6.314, 10.539], [-3.94, 5.252, 10.543], [-1.111, 5.249, 10.549], [-4.883, 6.312, 10.545], [-2.522, 7.071, 10.957], [-6.301, 4.497, 10.956], [-2.519, 3.527, 10.971], [-6.292, 0.926, 10.966], [-2.476, 1.753, 12.253], [-6.25, 2.697, 12.252], [-6.345, 6.236, 12.332], [-2.567, 5.337, 12.34], [-1.397, 0.24, 14.688], [-5.181, 4.179, 14.71], [-4.086, 1.466, 15.385], [-0.317, 2.961, 15.389], [-2.945, 5.319, 16.383], [-6.725, 6.242, 16.385], [-5.561, 3.061, 18.204], [-1.783, 1.383, 18.231], [-0.71, 4.254, 18.271], [-4.486, 0.19, 18.268], [-2.924, 5.218, 20.069], [-6.693, 6.352, 20.071], [-4.019, 1.672, 21.287], [-0.238, 2.799, 21.289], [-2.45, 3.764, 23.087], [-6.227, 0.709, 23.09], [-5.154, 4.962, 23.149], [-1.375, 6.634, 23.121], [-3.988, 1.783, 24.979], [-0.214, 2.701, 24.98]]}, "structure_relaxed_in_r2scan": {"lattice_angstrom": [[0.0, 7.121, 0.0], [-7.553, 0.0, 0.0], [3.068, 0.009, 40.173]], "species": ["Ca", "Ca", "Au", "Au", "Ca", "Ca", "Ca", "Ca", "O", "O", "O", "O", "O", "O", "O", "O", "O", "O", "O", "O", "C", "C", "C", "C", "C", "C", "C", "C", "C", "C", "C", "C", "C", "C", "C", "C", "C", "C", "C", "C", "C", "C", "C", "C", "C", "C", "C", "C", "C", "C", "C", "C", "C", "C", "C", "C", "C", "C", "C", "C", "C", "C", "C", "C", "C", "C", "C", "C", "C", "C", "C", "C", "C", "C", "C", "C", "C", "C", "C", "C", "C", "C", "C", "C", "C", "C", "C", "C", "C", "C", "C", "C", "C", "C", "C", "C", "C", "C", "C", "C", "C", "C", "C", "C", "C", "C", "C", "C", "C", "C", "C", "C", "C", "C", "C", "C", "C", "C", "C", "C", "C", "C", "C", "C", "C", "C", "C", "C", "C", "C", "C", "C", "C", "C", "C", "C", "C", "C", "C", "C", "C", "C", "C", "C", "C", "C", "C", "C", "C", "C", "C", "C", "C", "C", "C", "C", "C", "C", "C", "C", "C", "C", "C", "C", "C", "C", "C", "C", "C", "C", "C", "C", "C", "C", "C", "C", "C", "C", "C", "C", "C", "C", "C", "C", "C", "C", "C", "C", "C", "C", "C", "C", "C", "C", "C", "C", "C", "C", "C", "C", "O", "O", "O", "O", "O", "O", "O", "O", "O", "O", "O", "O", "Ca", "Ca", "Ca", "Ca", "Au", "Au", "Ca", "Ca", "Ca", "Ca", "Ca", "Ca", "Au", "Au", "Ca", "Ca", "Ca", "Ca", "Au", "Au", "Ca", "Ca", "Ca", "Ca"], "cartesian_positions_angstrom": [[-2.215, 6.51, -14.189], [-5.99, 5.059, -14.189], [-1.151, 3.816, -13.501], [-4.928, 0.632, -13.503], [-7.481, 1.726, -11.195], [-3.706, 2.727, -11.201], [-3.842, 6.301, -11.089], [-0.066, 5.272, -11.086], [-3.777, 4.503, -9.709], [0.003, 7.07, -9.703], [-3.774, 0.955, -9.698], [-7.552, 3.498, -9.692], [-5.166, 2.75, -9.284], [-1.393, 1.706, -9.282], [-6.147, 1.706, -9.269], [-2.376, 2.748, -9.275], [-2.39, 6.306, -9.262], [-6.166, 5.27, -9.261], [-5.178, 6.303, -9.254], [-1.405, 5.271, -9.252], [-3.778, 4.28, -8.357], [0.002, 0.166, -8.351], [-3.778, 0.729, -8.348], [-0.002, 3.725, -8.343], [-1.303, 0.926, -8.112], [-5.082, 3.522, -8.109], [-2.473, 3.52, -8.102], [-2.474, 7.09, -8.098], [-6.247, 0.927, -8.101], [-6.25, 4.485, -8.097], [-5.081, 7.085, -8.093], [-1.309, 4.485, -8.093], [0.0, 2.682, -6.975], [-3.773, 5.327, -6.975], [-3.775, 1.767, -6.977], [-7.552, 6.24, -6.969], [-6.296, 1.8, -6.893], [-5.032, 2.65, -6.898], [-2.519, 6.215, -6.891], [-1.255, 1.796, -6.9], [-5.03, 6.212, -6.887], [-6.294, 5.358, -6.887], [-2.518, 2.648, -6.893], [-1.258, 5.358, -6.887], [-7.553, 0.009, -5.684], [-3.776, 4.442, -5.685], [-3.778, 0.882, -5.688], [-0.0, 3.568, -5.687], [-6.297, 0.891, -5.656], [-5.029, 3.557, -5.66], [-6.296, 4.448, -5.654], [-1.255, 4.452, -5.651], [-2.522, -0.0, -5.655], [-1.256, 0.892, -5.66], [-2.521, 3.558, -5.656], [-5.032, 7.117, -5.651], [-3.776, 1.778, -4.415], [-3.775, 5.34, -4.413], [-7.551, 6.231, -4.412], [0.0, 2.672, -4.414], [-6.296, 1.781, -4.403], [-1.254, 1.778, -4.405], [-5.032, 2.67, -4.404], [-6.296, 5.338, -4.404], [-1.256, 5.342, -4.401], [-2.518, 2.668, -4.403], [-2.52, 6.232, -4.403], [-5.034, 6.228, -4.4], [0.0, 0.0, -3.147], [-1.259, 4.451, -3.147], [0.0, 3.561, -3.147], [-1.259, 0.89, -3.147], [-5.036, 0.0, -3.147], [-6.294, 4.451, -3.147], [-5.036, 3.561, -3.147], [-6.294, 0.89, -3.147], [-2.518, 0.0, -3.147], [-3.777, 4.451, -3.147], [-2.518, 3.561, -3.147], [-3.777, 0.89, -3.147], [-6.294, 1.78, -1.888], [0.0, 6.231, -1.888], [-6.294, 5.341, -1.888], [0.0, 2.67, -1.888], [-3.777, 1.78, -1.888], [-5.036, 6.231, -1.888], [-3.777, 5.341, -1.888], [-5.036, 2.67, -1.888], [-1.259, 1.78, -1.888], [-2.518, 6.231, -1.888], [-1.259, 5.341, -1.888], [-2.518, 2.67, -1.888], [-5.036, 3.561, -0.629], [-6.294, 0.89, -0.629], [-5.036, 0.0, -0.629], [-6.294, 4.451, -0.629], [-2.518, 3.561, -0.629], [-3.777, 0.89, -0.629], [-2.518, 0.0, -0.629], [-3.777, 4.451, -0.629], [0.0, 3.561, -0.629], [-1.259, 0.89, -0.629], [0.0, 0.0, -0.629], [-1.259, 4.451, -0.629], [-3.777, 5.341, 0.629], [-5.036, 2.67, 0.629], [-3.777, 1.78, 0.629], [-5.036, 6.231, 0.629], [-1.259, 5.341, 0.629], [-2.518, 2.67, 0.629], [-1.259, 1.78, 0.629], [-2.518, 6.231, 0.629], [-6.294, 5.341, 0.629], [-7.553, 2.67, 0.629], [-6.294, 1.78, 0.629], [-7.553, 6.231, 0.629], [-2.518, 0.0, 1.888], [-3.777, 4.451, 1.888], [-2.518, 3.561, 1.888], [-3.777, 0.89, 1.888], [0.0, 0.0, 1.888], [-1.259, 4.451, 1.888], [0.0, 3.561, 1.888], [-1.259, 0.89, 1.888], [-5.036, 0.0, 1.888], [-6.294, 4.451, 1.888], [-5.036, 3.561, 1.888], [-6.294, 0.89, 1.888], [-1.259, 1.78, 3.147], [-2.518, 6.231, 3.147], [-1.259, 5.341, 3.147], [-2.518, 2.67, 3.147], [-6.294, 1.78, 3.147], [-7.553, 6.231, 3.147], [-6.294, 5.341, 3.147], [-7.553, 2.67, 3.147], [-3.777, 1.78, 3.147], [-5.036, 6.231, 3.147], [-3.777, 5.341, 3.147], [-5.036, 2.67, 3.147], [-3.775, 0.891, 4.405], [-3.776, 4.45, 4.404], [-5.035, 3.558, 4.406], [-1.26, 0.89, 4.404], [-6.292, 4.449, 4.408], [-1.259, 4.448, 4.403], [0.003, 3.56, 4.404], [-7.551, 0.001, 4.404], [-2.518, 3.561, 4.409], [-2.518, 0.001, 4.408], [-5.035, -0.0, 4.405], [-6.293, 0.888, 4.407], [-3.773, 5.34, 5.66], [-3.774, 1.781, 5.66], [-1.258, 1.78, 5.658], [-5.035, 2.669, 5.661], [-7.551, 2.67, 5.659], [-1.256, 5.34, 5.658], [0.002, 6.232, 5.66], [-5.033, 6.231, 5.661], [-6.292, 5.345, 5.67], [-6.294, 1.781, 5.67], [-2.514, 6.228, 5.671], [-2.516, 2.67, 5.674], [-5.038, 3.56, 6.91], [-1.261, 0.894, 6.912], [0.006, 0.0, 6.912], [-7.547, 3.56, 6.911], [-1.26, 4.455, 6.914], [-5.037, -0.001, 6.914], [-3.77, 4.454, 6.914], [-3.771, 0.894, 6.914], [-2.516, 0.008, 6.942], [-2.515, 3.57, 6.946], [-6.292, 4.447, 6.942], [-6.292, 0.885, 6.946], [-1.26, 1.8, 8.149], [-3.775, 1.801, 8.15], [-5.036, 2.658, 8.148], [-7.551, 2.655, 8.148], [0.002, 6.215, 8.151], [-5.035, 6.216, 8.155], [-1.261, 5.362, 8.154], [-3.773, 5.359, 8.154], [-2.518, 6.244, 8.232], [-6.293, 5.334, 8.231], [-2.517, 2.682, 8.234], [-6.292, 1.775, 8.232], [-1.209, 0.926, 9.353], [-0.048, 3.528, 9.356], [-4.987, 3.528, 9.354], [-0.047, 7.083, 9.361], [-1.213, 4.492, 9.367], [-3.822, 0.928, 9.357], [-3.822, 4.49, 9.363], [-4.989, 7.087, 9.367], [-2.517, 0.168, 9.601], [-6.296, 4.287, 9.599], [-2.516, 3.734, 9.613], [-6.295, 0.72, 9.61], [-1.118, 1.712, 10.512], [-0.13, 2.744, 10.52], [-4.893, 2.744, 10.513], [-3.906, 1.711, 10.521], [-0.142, 6.308, 10.531], [-3.917, 5.266, 10.532], [-1.126, 5.267, 10.54], [-4.9, 6.308, 10.538], [-2.521, 7.057, 10.952], [-6.294, 4.517, 10.95], [-2.517, 3.509, 10.965], [-6.294, 0.947, 10.962], [-2.452, 1.712, 12.346], [-6.229, 2.743, 12.346], [-6.362, 6.289, 12.453], [-2.586, 5.287, 12.456], [-1.358, 0.259, 14.759], [-5.136, 4.193, 14.762], [-4.072, 1.498, 15.449], [-0.296, 2.953, 15.45], [-2.921, 5.339, 16.379], [-6.699, 6.236, 16.38], [-5.546, 3.1, 18.244], [-1.772, 1.357, 18.248], [-0.723, 4.236, 18.337], [-4.501, 0.219, 18.336], [-2.946, 5.22, 20.098], [-6.722, 6.359, 20.098], [-4.044, 1.661, 21.331], [-0.266, 2.799, 21.331], [-2.49, 3.783, 23.093], [-6.266, 0.679, 23.094], [-5.22, 4.922, 23.184], [-1.442, 6.661, 23.181], [-4.07, 1.784, 25.05], [-0.294, 2.68, 25.051]]}}], "notes_on_the_results": {"notes": ["the search could add or remove atoms at the chemical potentials given, as if from a reservoir, and the interface energy includes what that gained; had the two crystals been their only source, with pure elements left over, the same cells would give −1.77 J/m², or less if those elements reacted in turn"]}, "run_times": ["structure search with the learned potential PET-MAD (236 atoms): 1,671 s on 16 vCPUs (AMD EPYC).", "r²SCAN relaxation in our DFT code (236 atoms): 593 s on 16 vCPUs (AMD EPYC).", "r²SCAN single point in our DFT code (236 atoms): 473 s on 16 vCPUs (AMD EPYC)."]}